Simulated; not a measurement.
{"formula": "MgInAlF6", "space_group": "P312", "property": "band gap under pressure", "method": {"name": "r²SCAN, from cells of slightly less and more volume with the shape and atoms relaxed, at 0 K", "program": "dft", "known_error": "In our tests of r²SCAN on nine mostly stiff crystals without moments, the gap's dE/d ln V was on average 1.0 eV from the measured one and its dE/dP 7 meV per GPa, though a soft crystal's error per GPa can be many times that."}, "notes": ["The remaining notes are on the crystal's structure and ground state.", "The gap of a halide in r²SCAN is typically 25 to 35% too narrow, by our tests."], "structure": {"cell": {"a": 5.108, "c": 6.015}, "sites": [["Mg", "1a", 0, 0, 0], ["In", "1d", "1/3", "2/3", 0.5], ["Al", "1e", "2/3", "1/3", 0], ["F", "6l", 0.3584, 0.0568, 0.8297]], "relaxed_in": "r²SCAN", "starting_structure": "a calculated one from the Alexandria database"}, "values": {"gap_slope_with_pressure_meV_per_GPa": -69.2, "gap_slope_with_log_volume_eV": 2.9, "least_direct_gap_slope_with_log_volume_eV": 2.65, "hydrostatic_bulk_modulus_GPa": 41.9}, "ground_state": {"method": "r²SCAN", "program": "dft", "energy_above_hull_meV_per_atom": 49, "band_gap_eV": 4.22, "magnetic_order": "none"}, "notes_on_the_results": {"notes": ["With 2% less and more volume (steps of 0.02 in ln V), and the shape and atoms relaxed, the pressure changes by +0.88 and −0.79 GPa, which is a bulk modulus of 41.9 GPa. Each 1% of volume changes a by 0.20% and c by 0.60%.", "The r²SCAN gap changes by −59 meV when squeezed and by +57 meV when stretched, so dE/d ln V is 2.90 eV and dE/dP is −69.2 meV per GPa.", "The least direct gap changes by −54 meV when squeezed and by +52 meV when stretched, so its dE/d ln V is 2.65 eV and its dE/dP is −63.2 meV per GPa."]}, "run_times": {"this_property": ["r²SCAN relaxation in a fixed cell, 5 runs (9 atoms, 294 k-points): from 6 s (1 step) to 12 s (4 steps) on 16 vCPUs (AMD EPYC), summing to 41 s.", "r²SCAN single point with band energies, 3 runs (9 atoms, 81 k-points, bands at 41 k-points): 8 to 9 s each on 4 vCPUs (AMD EPYC), summing to 25 s.", "Together these used 13 vCPU-minutes."]}}